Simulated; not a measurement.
{"formula": "EuRhSi3", "space_group": "I4mm", "property": "plasma frequency and Fermi velocity", "method": {"name": "r²SCAN", "program": "The DFT code and BoltzTraP2 26.3.1", "known_error": "In our tests on 28 metals, its plasma frequencies missed the measured ones by 13% in the median and were mostly too high, most of all in the magnets Fe and FeSn, at 1.7 and 2.6 times the measured."}, "notes": ["BoltzTraP2 interpolated the bands from 720 irreducible k-points. The sums over the Fermi surface are at 300 K, without spin–orbit coupling. The plasma frequency is Drude's, unscreened. All electrons are taken to have one mean free path λ, which isn't calculated. Correlations that make electrons heavier are left out.", "These are the figures of the magnetic order that is given, and can change much with that order.", "The remaining notes are on the crystal's structure and ground state.", "r²SCAN puts Eu's filled 4f levels too high, which narrows the gap of a compound of divalent Eu or closes it, and its volume can be 5% too small. It also binds trivalent Eu too weakly, by about 0.6 eV for each Eu atom beyond its usual error, in our test against measurement.", "r²SCAN can choose the wrong magnetic order in a metal."], "structure": {"cell": {"a": 4.2, "c": 9.883}, "sites": [["Eu", "2a", 0, 0, 0], ["Rh", "2a", 0, 0, 0.347], ["Si", "2a", 0, 0, 0.5869], ["Si", "4b", 0, 0.5, 0.2382]], "relaxed_in": "r²SCAN", "starting_structure": "a calculated one from the Materials Project"}, "values": {"plasma_frequency_eV": 3.17, "rms_fermi_velocity_1e5_m_per_s": 3.98, "resistivity_times_mean_free_path_1e-16_ohm_m2": 20.6, "lowest_plasma_frequency_eV": 2.42, "highest_plasma_frequency_eV": 3.49, "resistivity_times_mean_free_path_along_best_axis_1e-16_ohm_m2": 17.3, "resistivity_times_mean_free_path_along_worst_axis_1e-16_ohm_m2": 33.5}, "ground_state": {"method": "r²SCAN", "program": "dft", "energy_above_hull_meV_per_atom": 0, "magnetic_order": "antiferromagnetic"}, "notes_on_the_results": {"notes": ["The plasma frequency is 3.49 eV in the ab plane and 2.42 along c, with a root mean square of 3.17.", "The resistivity times λ is 17.3 × 10⁻¹⁶ Ω m² in the ab plane and 33.5 along c, with a harmonic mean of 20.6."]}, "run_times": {"this_property": ["r²SCAN single point with band energies, 7 runs (10 atoms, 486 k-points, spin-polarised): from 17 s (bands at 56 k-points) to 49 s (bands at 720 k-points) on 16 vCPUs, summing to 4.0 min.", "BoltzTraP2, band interpolation and Boltzmann transport, 4 runs (10 atoms, 18 bands): from 6 s (56 irreducible k-points) to 14 s (720 irreducible k-points) on 4 vCPUs (AMD EPYC), summing to 42 s.", "Together these used 67 vCPU-minutes."]}}